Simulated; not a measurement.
{"formula": "CoO", "space_group": "R-3m", "property": "the elastic constants, and the bulk, shear and Young's moduli", "method": {"name": "small strains, starting from the crystal as relaxed in AM05", "program": "VASP 6.6.1", "run_in": "AM05", "as_run": ["VASP strained the relaxed crystal, in AM05."], "by_quantity": ["bulk modulus: AM05, Hill's mean"], "in_general": "The cell is strained slightly along each independent direction, its atoms are relaxed, and the elastic constants are read from the stresses, in the ground state's own method and magnetic order. The moduli are Hill's means for a dense polycrystal at 0 K. They say how a perfect crystal gives at first, and nothing of when it yields or breaks. Our DFT code, VASP or ABINIT gives the forces and stresses, and our own scripts fit the constants to them. Outside our DFT code they also relax the atoms, and they correct VASP's stress for its cutoff.", "caveats": ["The ground state's runs didn't search the filling of the open d or f shell, so a state of lower energy, perhaps with a gap, may have been missed."]}, "notes": ["VASP strained the relaxed crystal, in AM05."], "structure": {"cell": {"a": 2.741, "c": 8.031}, "sites": [["Co", "3a", 0, 0, 0], ["O", "3b", 0, 0, 0.5]], "relaxed_in": "AM05", "starting_structure": "a measured one from the Crystallography Open Database"}, "values": {"bulk_modulus_in_GPa": 215, "shear_modulus_in_GPa": 91, "Young's_modulus_in_GPa": 238}, "notes_on_the_results": {"notes": ["Elastic constants in GPa (atoms relaxed under strains of about 2%, x along a and y in the plane of a and b): C₁₁ = 293, C₁₂ = 116, C₁₃ = 196, C₃₃ = 433, C₄₄ = 110, C₁₄ = −31.1.", "A polycrystal, by Hill's mean: bulk modulus 215 GPa, shear modulus 90.6 GPa, Young's modulus 238 GPa, Poisson's ratio 0.32."]}, "run_times": {"this_calculation": ["The learned potential PET-OMat, finite-difference Hessian to precondition DFT's relaxation, 5 runs (4 atoms): 1 s each on 4 vCPUs, summing to 5 s.", "VASP, AM05 relaxation in a fixed cell for the elastic constants, 5 runs (4 atoms, 27×27×27 k-mesh, spin-polarised, 1 step): 12 min to 1.7 h each on 16 vCPUs, summing to 5.8 h.", "Together these used 93 vCPU-hours."]}}